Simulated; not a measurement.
{"formula": "Co2ZnSn", "space_group": "Fm-3m", "property": "Bader charges", "method": {"name": "r²SCAN, with Bader's analysis of the density", "program": "our DFT code", "known_error": "In our tests on over 100 crystals, our DFT code's and VASP's mean charges of an element differed by 0.01 e in the median, and by about 0.3 e at most, in perchlorates, where our DFT code's match a calculation with all the electrons."}, "notes": ["A Bader charge is not an oxidation state: in a salt it's usually smaller, and in an alloy it also counts how the atoms share the space.", "Our own script averages the atoms' charges, and gives any maximum of the density on a bond between two like atoms of a non-metal or metalloid to those atoms.", "Electrons between the atoms, as in an electride, count as an atom's unless the density has a maximum there.", "The values leave out spin–orbit coupling.", "The remaining notes are on the crystal's structure and ground state.", "r²SCAN puts the magnetic metals Cr, Fe and Co too low in energy beside many of their compounds, so one that has been made can seem unstable, most of all where that element is among its competing phases. r²SCAN puts grey tin, the reference for Sn, about 0.1 eV per atom too far below white tin, the metal (against the real difference in Mehl et al., arXiv:2010.07168). So a metal's formation energy can be about 0.1 eV too high for each Sn atom, as our fit to measured intermetallics also finds, with a wide scatter. That changes its energy above the hull only where elemental Sn is a competing phase.", "r²SCAN can give a metal moments that are too large, or that the real one lacks, and can choose the wrong order."], "caution": "The crystal's structure or ground state is in some doubt; see the notes after the results.", "structure": {"cell": {"a": 5.963}, "sites": [["Co", "8c", 0.25, 0.25, 0.25], ["Zn", "4a", 0, 0, 0], ["Sn", "4b", 0.5, 0.5, 0.5]], "relaxed_in": "r²SCAN", "starting_structure": "a calculated one from the Alexandria database"}, "values": {"mean_charges_e": {"Co": -0.27, "Zn": 0.26, "Sn": 0.29}, "mean_basin_volumes_Å3": {"Co": 12.6, "Zn": 11.5, "Sn": 16.2}}, "ground_state": {"method": "r²SCAN", "program": "our DFT code", "energy_above_hull_meV_per_atom": 117, "magnetic_order": "antiferromagnetic"}, "notes_on_the_results": {"notes": ["The remaining notes are on the crystal's structure and ground state.", "In its magnetic order, a distortion strains the crystal by up to 2.4%, which is averaged out in the structure that is given."]}, "run_times": {"this_property": ["Our DFT code, r²SCAN single point with Bader charges (8 atoms, 768 k-points, spin-polarised): 70 s on 4 vCPUs (AMD EPYC)."]}}